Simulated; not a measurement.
{"formula": "K2LiAlP2", "space_group": "Ibam", "property": "Bader charges", "method": {"name": "r²SCAN, with Bader's analysis of the density", "program": "our DFT code", "known_error": "In our tests on over 100 crystals, our DFT code's and VASP's mean charges of an element differed by 0.01 e in the median, and by about 0.3 e at most, in perchlorates, where our DFT code's match a calculation with all the electrons."}, "notes": ["A Bader charge is not an oxidation state: in a salt it's usually smaller, and in an alloy it also counts how the atoms share the space.", "Our own script averages the atoms' charges, and gives any maximum of the density on a bond between two like atoms of a non-metal or metalloid to those atoms.", "The remaining notes are on the crystal's structure and ground state.", "The gap in r²SCAN is typically 20 to 30% too narrow, by our tests."], "values": {"mean_charges_e": {"K": 0.75, "Li": 0.87, "Al": 2.12, "P": -2.24}, "mean_basin_volumes_Å3": {"K": 22.4, "Li": 3.8, "Al": 6.4, "P": 41.5}}, "structure": {"cell": {"a": 6.145, "b": 14.741, "c": 6.092}, "sites": [["K", "8j", 0.2265, 0.1741, 0], ["Li", "4a", 0, 0, 0.25], ["Al", "4b", 0.5, 0, 0.25], ["P", "8j", 0.2207, 0.4114, 0]], "relaxed_in": "r²SCAN", "starting_structure": "a calculated one from the Materials Project"}, "ground_state": {"method": "r²SCAN", "program": "our DFT code", "energy_above_hull_meV_per_atom": 0, "magnetic_order": "none"}, "run_times": {"this_property": ["Our DFT code, r²SCAN single point with Bader charges (12 atoms, 147 k-points): 16 s on 4 vCPUs (AMD EPYC)."]}}